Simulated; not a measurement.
{"formula": "CoCrSe4", "space_group": "C2/m", "property": "magnetic ground state among collinear orders", "method": {"name": "r²SCAN+rVV10", "program": "dft", "known_error": "On metals of V to Ni other than oxides and halides in our tests, it told rightly whether a magnet has a net moment or is an antiferromagnet in 82 of 96, made strong magnets' net moments 14% too large on average, and gave moments to 13 of 22 that have no magnetic order. Its competing phases and elements may have used any of our builds. Put on one zero, their energies agreed within 0.13 meV per atom in nine of ten, but about one magnetic run in fifty ended in another state."}, "notes": ["The moments are spins alone, and a site's is that within a sphere whose radius is about 0.4 of its atom's shortest bond.", "A label such as Se1 counts that element's sites, in the structure's order.", "The polarisation is averaged over about 0.1 eV.", "Moments that are too large can reverse the polarisation's sign, as they do in iron.", "In our tests, without rVV10, r²SCAN made most magnetic metals' net moments too large, a few by over half. A weak moment can be several times too large, and even a large one may not be real.", "Without a U, r²SCAN+rVV10 can turn an insulating sulfide or selenide with moments into a metal, as r²SCAN did GaV₄S₈ in our tests, though most such metals had no gap in HSE06 either."], "caution": "Some of these results are doubtful; see the notes after them.", "structure": {"cell": {"a": 12.575, "b": 3.484, "c": 5.958, "beta": 118.35}, "sites": [["Co", "2a", 0, 0, 0], ["Cr", "2d", 0, 0.5, 0.5], ["Se", "4i", 0.1262, 0, 0.4514], ["Se", "4i", 0.3787, 0, 0.0311]], "relaxed_in": "r²SCAN+rVV10", "starting_structure": "a calculated one from the Alexandria database"}, "values": {"magnetic_order": "ferromagnetic", "kind_of_order_is_decided_in_this_method": false, "net_moment_μB_per_formula_unit": 2.48, "magnetisation_T": 0.25, "site_moments_μB": {"Co": 0.19, "Cr": 2.59, "Se1": -0.11, "Se2": -0.09}, "spin_polarisation_at_fermi_level_percent": 3, "list_of_orders": [{"order": "parallel spins", "energy_meV_per_magnetic_atom": 0}, {"order": "spins opposed in none of the Cr–Cr pairs at 3.48 Å, none at 5.97 Å and all at 6.51 Å", "energy_meV_per_magnetic_atom": 4.7}, {"order": "spins opposed in half of the Cr–Cr pairs at 3.48 Å, half at 5.97 Å and 3/4 at 6.51 Å", "energy_meV_per_magnetic_atom": 23}, {"order": "spins opposed in all of the Cr–Cr pairs at 3.48 Å, all at 5.97 Å and half at 6.51 Å", "energy_meV_per_magnetic_atom": 23}]}, "ground_state": {"method": "r²SCAN+rVV10", "program": "dft", "energy_above_hull_meV_per_atom": 87}, "notes_on_the_results": {"notes": ["By their coarse meshes of k-points, the list's energies can be several meV off.", "The magnetic order is undecided, since the lowest states are too close to rank with confidence. One of them has opposed spins and no net moment, and the values are for another.", "This is the lowest state found from 17 collinear starts. The list's distances and energies, per Cr, are from rougher runs with fewer k-points, on the structure relaxed from parallel spins. With the two compared states relaxed and with the full k-points, the best other state lies 2.1 meV per Cr higher. The list leaves out further states, from +26 up."]}}